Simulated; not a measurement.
{"formula": "Sr3CaS4", "space_group": "P4/mmm", "property": "lattice thermal conductivity", "of": {"temperature_K": 600}, "method": {"name": "the phonons' Boltzmann equation with three-phonon, four-phonon and isotope scattering, and wave-like tunnelling between branches, on forces from r²SCAN+rVV10", "program": "Our DFT code, phono3py 4.13 and FourPhonon 1.3, with our own scripts for the force constants", "known_error": "In our test of r²SCAN near 300 K on 44 crystals that are bonded in three dimensions, it lay typically 13% above single crystals' measured values and 50% above polycrystals', and one in ten was off by a factor of 2."}, "notes": ["Sr and Ca are ordered here on sites with like surroundings, over which a real sample may mix them at random. The conductivity is the ordered model's. Scattering by disorder is left out, so the disordered alloy's may be several times lower, above all where it mixes unlike masses.", "The conductivity is a mean over directions, for the perfect lattice as it is at 0 K, whether or not that survives to this temperature.", "The force constants were fitted to the forces in 90 randomly displaced supercells, with Born charges found by perturbation theory in our DFT code with r²SCAN.", "The strongest bonds set the cubic forces' share, which says little of a loosely held atom.", "The carriers' medians are weighted by the heat that each mode carries, and that of the free path needn't be the product of the other two. These medians follow whichever modes still carry the heat, so more scattering can raise them.", "Branches are counted from the lowest at each wavevector.", "The phonons' mesh has 1,445 wavevectors, and a listed mode's share of the heat is that of all its equivalent wavevectors together. The modes nearest Γ also stand for the longer waves that the mesh misses, so their shares, and those of the lowest frequencies, depend on the mesh.", "Tunnelling between branches is in the conductivity, and is left out of the shares of the heat and of the medians.", "An element's sites are numbered in the order in which the structure lists them.", "Wavevectors q are in the reciprocal axes of the conventional cell.", "The remaining notes are on the crystal's structure and ground state.", "The gap in r²SCAN+rVV10 is typically 20 to 30% too narrow, by our tests."], "structure": {"cell": {"a": 4.203, "c": 11.861}, "sites": [["Sr", "1a", 0, 0, 0], ["Sr", "2h", 0.5, 0.5, 0.2536], ["Ca", "1b", 0, 0, 0.5], ["S", "1c", 0.5, 0.5, 0], ["S", "1d", 0.5, 0.5, 0.5], ["S", "2g", 0, 0, 0.2566]], "relaxed_in": "r²SCAN+rVV10", "starting_structure": "a calculated one from the Open Quantum Materials Database"}, "values": {"conductivity_W_per_m_K": 4.3, "conductivity_by_axis_W_per_m_K": {"a": 4.7, "b": 4.7, "c": 3.4}, "isotopically_pure_conductivity_W_per_m_K": 4.3, "conductivity_in_100_nm_grains_W_per_m_K": 2.9, "conductivity_by_axis_within_one_100_nm_grain_W_per_m_K": {"a": 3.2, "b": 3.2, "c": 2.1}, "frequency_below_which_heat_is_carried_in_100_nm_grains_cm-1": {"50%": 82, "90%": 138}, "percent_of_heat_by_the_lowest_three_branches_in_100_nm_grains": 56, "lattice_thermal_diffusivity_mm2_per_s": 2.7, "isochoric_heat_capacity_MJ_per_m3_K": 1.56, "heat_carriers": {"median_free_path_nm": 22, "median_speed_km_per_s": 2.8, "median_lifetime_ps": 7.7, "percent_of_heat_capacity_that_carries_half_the_heat": 1.6}, "frequency_below_which_heat_is_carried_cm-1": {"50%": 61, "90%": 127}, "percent_of_heat_by_frequency_cm-1": {"0 to 20": 17, "20 to 40": 19, "40 to 60": 13, "60 to 80": 14, "80 to 100": 15, "100 to 120": 10, "120 to 140": 5, "140 to 160": 3, "over 160": 4}, "percent_of_heat_by_branch": {"1": 37, "2": 18, "3": 13, "4": 6, "5": 5, "6": 3, "7 to 24": 17}, "modes_that_carry_the_most_heat": [{"branch": 1, "at": "q = (1/17, 0, 0)", "equivalent_wavevectors": 4, "frequency_cm-1": 14, "speed_km_per_s": 2.9, "lifetime_ps": 320, "percent_of_heat": 5.8}, {"branch": 1, "at": "q = (1/17, 1/17, 1/5)", "equivalent_wavevectors": 8, "frequency_cm-1": 25, "speed_km_per_s": 2.8, "lifetime_ps": 120, "percent_of_heat": 3.6}, {"branch": 1, "at": "q = (1/17, 1/17, 0)", "equivalent_wavevectors": 4, "frequency_cm-1": 19, "speed_km_per_s": 2.8, "lifetime_ps": 220, "percent_of_heat": 3.4}, {"branch": 1, "at": "q = (0, 0, 1/5)", "equivalent_wavevectors": 2, "frequency_cm-1": 16, "speed_km_per_s": 2.8, "lifetime_ps": 220, "percent_of_heat": 2.5}, {"branch": 2, "at": "q = (0, 0, 1/5)", "equivalent_wavevectors": 2, "frequency_cm-1": 16, "speed_km_per_s": 2.8, "lifetime_ps": 220, "percent_of_heat": 2.5}, {"branch": 2, "at": "q = (1/17, 1/17, 0)", "equivalent_wavevectors": 4, "frequency_cm-1": 19, "speed_km_per_s": 2.8, "lifetime_ps": 150, "percent_of_heat": 2.4}, {"branch": 1, "at": "q = (2/17, 1/17, 0)", "equivalent_wavevectors": 8, "frequency_cm-1": 30, "speed_km_per_s": 2.7, "lifetime_ps": 82, "percent_of_heat": 2.0}, {"branch": 1, "at": "q = (2/17, 0, 0)", "equivalent_wavevectors": 4, "frequency_cm-1": 27, "speed_km_per_s": 2.8, "lifetime_ps": 110, "percent_of_heat": 1.5}], "heat_capacity_weighted_anharmonic_linewidth_percent_of_frequency": 3.3, "that_linewidth_without_four_phonon_scattering_percent": 1.5, "cubic_forces_at_classical_thermal_displacements_percent_of_harmonic": 24, "four_phonon_percent_of_heat_carrying_phonons_scattering": 13, "tunnelling_percent_of_conductivity": 4}, "ground_state": {"method": "r²SCAN+rVV10", "program": "our DFT code", "energy_above_hull_meV_per_atom": 19, "magnetic_order": "none"}, "repeats": [{"of": "the phonons' Boltzmann equation", "report": ["Lattice thermal conductivity at 600 K: 4.25 W/(m K), as a mean over directions. phono3py solved the phonons' Boltzmann equation with three-phonon and isotope scattering, and FourPhonon's rates of four-phonon scattering. The force constants were fitted to the forces of VASP's r²SCAN+rVV10 in 90 randomly displaced supercells, with Born charges found by perturbation theory in our DFT code with r²SCAN. VASP repeated the displaced supercells, on our DFT code's structure, and its restoring forces differ by 0.3%. The whole fit was made again, to its forces alone.", "It is 4.68 in the plane of a and b, and 3.40 along c.", "The heat capacity is 1.56 MJ/(m³ K). In displacements as large as classical thermal motion's, the cubic forces are 24% of the harmonic ones. The strongest bonds set that figure, which says little of a loosely held atom. Over all the modes, most of which carry little heat, the phonons' widths are on average 3.4% of their frequencies, and would be 1.5% without four-phonon scattering. Four-phonon collisions make 14% of the scattering of those that carry the heat.", "Half of the heat is carried by phonons below 61 cm⁻¹, and nine tenths below 127, in a spectrum that reaches 321. Half is carried by free paths of over 22 nm, in modes that hold 1.6% of the heat capacity. Half is carried by phonons that are faster than 2.8 km/s, and half by those that live longer than 7.8 ps. These medians follow whichever modes still carry the heat, so more scattering can raise them.", "It would be 23% higher without four-phonon scattering, the same with one isotope of each element, and the same by relaxation times. Tunnelling between modes gives 4% of it, or 0.17 W/(m K), which is left out of the shares of the heat above. Our own correction for the longest sound waves, which phono3py's mesh samples poorly, gives 9% of it. In grains of 100 nm, whose walls scatter every phonon, it is 2.84 W/(m K), or 67% as much. That includes 0.17 W/(m K) of tunnelling, which was calculated again with the walls' scattering added to the modes' widths. Tunnelling isn't calculated again for the mean values without four-phonon scattering and with one isotope of each element, but is held at 0.17 W/(m K).", "Any Born charges are our DFT code's, and the same programs solved the Boltzmann equation for both."], "run_times": {"this_calculation": ["phono3py and FourPhonon, phonon Boltzmann transport with three-phonon scattering and randomly sampled four-phonon processes, after a fit of force constants to given forces (8 atoms, 1,445 three-phonon q-points): 3.5 min on 16 vCPUs (AMD EPYC)."]}}], "notes_on_the_results": {"notes": ["The conductivity would be 23% higher without four-phonon scattering, and unchanged in the relaxation-time approximation.", "Our own correction for the longest sound waves, which phono3py's mesh samples poorly, gives 9% of the conductivity.", "The grains' walls are taken to scatter every phonon. The conductivity in grains includes 0.17 W/(m K) of tunnelling, which was calculated again with the walls' scattering added to the modes' widths. The values by axis within one grain include tunnelling.", "Tunnelling isn't calculated again for the mean values without four-phonon scattering and with one isotope of each element, but is held at 0.17 W/(m K).", "By the fitted force constants, the lowest optical mode at Γ is 65 cm⁻¹, moving the atoms mostly perpendicular to c, with 78% of its kinetic energy on Sr (78% on Sr2) and 22% on S (22% on S3); and the lowest mode of the waves that double the cell, at Z, is 38 cm⁻¹, moving the atoms mostly perpendicular to c, with 75% of its kinetic energy on Sr (38% on Sr1 and 37% on Sr2) and 25% on S (13% on S1 and 12% on S3). Under 40 cm⁻¹ the fit can be off by tens of cm⁻¹, and can hide a weak instability. A mode can be low because its atoms are heavy, so these shares needn't show which atom is held most loosely.", "A separate calculation of its harmonic spectrum, by frozen waves, found no imaginary mode at its own wavevectors."]}, "run_times": {"this_property": ["Our DFT code, r²SCAN+rVV10 single point, 80 runs: from 6 s (32 atoms, 8 k-points) to 27 s (40 atoms, 8 k-points) on 16 vCPUs, summing to 16 min.", "Our DFT code, r²SCAN+rVV10 single point, 14 runs (24 atoms, 12 k-points): 14 to 27 s each on 4 vCPUs (Intel Xeon), summing to 5.1 min.", "Our DFT code, r²SCAN DFPT permittivity and Born charges with their ground state (8 atoms, 100 k-points, further k-points of its own for the field's response): 17 s on 16 vCPUs (Intel Xeon).", "phono3py and FourPhonon, phonon Boltzmann transport with three-phonon scattering and randomly sampled four-phonon processes, after a fit of force constants to given forces (8 atoms, 1,445 three-phonon q-points): 3.6 min on 16 vCPUs (AMD EPYC)."]}}